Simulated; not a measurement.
{"formula": "Pt2ZrSi", "space_group": "Cmcm", "property": "Bader charges", "method": {"name": "r²SCAN, with Bader's analysis of the density", "program": "our DFT code", "known_error": "In our tests on over 100 crystals, our DFT code's and VASP's mean charges of an element differed by 0.01 e in the median, and by about 0.3 e at most, in perchlorates, where our DFT code's match a calculation with all the electrons."}, "notes": ["A Bader charge is not an oxidation state: in a salt it's usually smaller, and in an alloy it also counts how the atoms share the space.", "Our own script averages the atoms' charges, and gives any maximum of the density on a bond between two like atoms of a non-metal or metalloid to those atoms.", "Electrons between the atoms, as in an electride, count as an atom's unless the density has a maximum there.", "The values leave out spin–orbit coupling."], "values": {"mean_charges_e": {"Pt": -1.27, "Zr": 1.84, "Si": 0.7}, "mean_basin_volumes_Å3": {"Pt": 20.4, "Zr": 13.0, "Si": 10.6}}, "structure": {"cell": {"a": 3.872, "b": 9.657, "c": 6.891}, "sites": [["Pt", "8f", 0, 0.1398, 0.0482], ["Zr", "4c", 0, 0.4409, 0.25], ["Si", "4c", 0, 0.7245, 0.25]], "relaxed_in": "r²SCAN", "starting_structure": "a calculated one from the Open Quantum Materials Database"}, "ground_state": {"method": "r²SCAN", "program": "our DFT code", "energy_above_hull_meV_per_atom": 0, "magnetic_order": "none"}, "run_times": {"this_property": ["Our DFT code, r²SCAN single point with Bader charges (8 atoms, 750 k-points): 33 s on 4 vCPUs (AMD EPYC)."]}}